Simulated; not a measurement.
{"formula": "Ce(OH)2Cl", "space_group": "P2_1/m", "property": "Bader charges", "method": {"name": "r²SCAN+U (U = 1 eV on Ce), with Bader's analysis of the density", "program": "our DFT code", "known_error": "In our tests on over 100 crystals, our DFT code's and VASP's mean charges of an element differed by 0.01 e in the median, and by about 0.3 e at most, in perchlorates, where our DFT code's match a calculation with all the electrons."}, "notes": ["A Bader charge is not an oxidation state: in a salt it's usually smaller, and in an alloy it also counts how the atoms share the space.", "Our own script averages the atoms' charges, and gives any maximum of the density on a bond between two like atoms of a non-metal or metalloid to those atoms.", "The remaining notes are on the crystal's structure and ground state.", "In our tests on UO₂, CeO₂ and CeF₃, the gap in r²SCAN+U was about 1 to 3 eV too narrow (against the measured gaps in Chen and Kaltsoyannis, J. Phys. Chem. C 126, 11426, 2022; Lukens et al., Chemical Science, 2023; and Itoh et al., Journal of Luminescence, 2009).", "r²SCAN+U can choose the wrong magnetic order, or give one to a crystal that really has none."], "caution": "The crystal's structure or ground state is in some doubt; see the notes after the results.", "values": {"mean_charges_e": {"Ce": 2.22, "O": -1.3, "H": 0.58, "Cl": -0.78}, "mean_basin_volumes_Å3": {"Ce": 17.6, "O": 13.8, "H": 2.6, "Cl": 28.3}}, "structure": {"cell": {"a": 6.321, "b": 3.945, "c": 6.857, "beta": 113.14}, "sites": [["Ce", "2e", 0.1909, 0.25, 0.3696], ["O", "2e", 0.0715, 0.25, 0.6659], ["O", "2e", 0.6012, 0.25, 0.4163], ["H", "2e", 0.1926, 0.25, 0.8064], ["H", "2e", 0.6103, 0.25, 0.2789], ["Cl", "2e", 0.7459, 0.25, 0.9435]], "relaxed_in": "r²SCAN+U (U = 1 eV on Ce)", "starting_structure": "a calculated one, made by putting other elements into a structure from the Materials Project or the Crystallography Open Database and relaxing it with the learned potential PET-OMat"}, "ground_state": {"method": "r²SCAN+U", "program": "our DFT code", "energy_above_hull_meV_per_atom": 0, "magnetic_order": "ferromagnetic", "kind_of_order_is_decided_in_this_method": false}, "notes_on_the_results": {"notes": ["The remaining notes are on the crystal's structure and ground state.", "The magnetic order is undecided, since the lowest states are too close to rank with confidence.", "The gap depends on the order: in r²SCAN+U and on the same k-points, another state, with opposed spins and no net moment, has a gap that is 0.08 eV wider."]}, "run_times": {"this_property": ["Our DFT code, r²SCAN+U single point with Bader charges (12 atoms, 240 k-points, spin-polarised): 56 s on 16 vCPUs (Intel Xeon)."]}}